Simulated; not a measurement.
{"formula": "RuO2", "space_group": "P4_2/mnm", "property": "relaxed structure and ground state", "method": {"name": "HSEsol", "program": "dft", "in_general": "The crystal is relaxed with density functional theory in a plane-wave PAW code, using HSEsol, a hybrid of PBEsol with a quarter of exact exchange at short range, with spin. DFT starts from a learned potential's guess (PET-MAD or PET-OMat) where that lies near the starting structure, and from the starting structure too where the guess goes far. A few collinear magnetic orders are tried wherever a moment survives, and the relaxation keeps the starting symmetry unless such an order lowers it. All this is at 0 K, for perfectly ordered crystals, without zero-point energy, spin–orbit coupling, a Hubbard U or long-range dispersion forces. Here r²SCAN relaxes each crystal first and searches its magnetic orders. HSEsol then relaxes it again on a coarser k-mesh, and its energy is corrected to the usual mesh by the change that r²SCAN shows between the two. In HSE06, where we tested it, that leaves an error of about 2 meV per atom in an insulator, and up to 20 in a metal. Where both functionals give a crystal no moments and a gap of over 0.15 eV, and r²SCAN shows that the coarser mesh displaces its structure, that is corrected in the same way.", "caveats": ["HSEsol keeps HSE06's screening length, which HSE06's authors chose partly by its agreement with 13 solids' measured band gaps, and this crystal may have been among them."]}, "caution": "Some of these results are doubtful; see the notes after them.", "structure": {"cell": {"a": 4.46, "c": 3.079}, "sites": [["Ru", "2a", 0, 0, 0], ["O", "4f", 0.3044, 0.3044, 0]], "relaxed_in": "HSEsol", "starting_structure": "a measured one from the Crystallography Open Database", "before_relaxation": {"space_group": "P4_2/mnm", "cell": {"a": 4.492, "c": 3.107}, "sites": [["Ru", "2a", 0, 0, 0], ["O", "4f", 0.3058, 0.3058, 0]]}}, "values": {"volume_Å3_per_atom": 10.21, "density_g_per_cm3": 7.22, "formation_energy_eV_per_atom": -1.148, "band_gap_eV": 0.35, "least_direct_gap_eV": 0.4, "magnetic_order": "antiferromagnetic", "net_spin_moment_μB_per_formula_unit": 0.0, "largest_atomic_spin_moment_μB": 1.02}, "measured": ["Measured at an unlisted temperature: a = 4.492 Å and c = 3.107 Å (Baur and Khan, Acta Crystallographica B, 1971; COD 9007541). The relaxed volume is 2.3% smaller. In the measured cell, the relaxed fractional coordinates put every atom within 0.01 Å of its measured place."], "notes_on_the_results": {"notes": ["Relaxed RuO₂: space group P4_2/mnm, 6 atoms in the primitive cell, 10.21 Å³ per atom, 7.22 g/cm³", "Neighbours: Ru has 6 O (2 at 1.92 and 4 at 1.97 Å) [RuO₆ octahedron, angles 77 to 103°]. O has 3 Ru (1 at 1.92 and 2 at 1.97 Å). The shortest Ru–Ru distance is 3.08 Å.", "Formation energy: −1.148 eV per atom, from hcp Ru (space group P6_3/mmc) and O₂ molecules.", "Magnetism: antiferromagnetic, with no net moment. Spins are parallel out to 3.08 Å, and opposed in all of the Ru–Ru pairs at 3.51 Å and in none at 4.46 Å. The spins form alternating (100) layers, 2.2 Å apart. The moments within atomic spheres, whose radii are about 0.4 of each atom's shortest bond and so grow with it, are Ru ±1.02 μB. This order is the lowest that a search in r²SCAN found from eight collinear starts. HSEsol didn't give both parallel and opposed spins in states that can be compared, so no energy between orders is given. In r²SCAN itself, the best order with opposed spins lies 31 meV per Ru below parallel spins.", "HSEsol began from r²SCAN's result, and ran on a coarser k-mesh. r²SCAN makes this crystal a metal, unlike HSEsol, so it can't correct the energy for that mesh, which may leave it off by a few meV per atom.", "r²SCAN had relaxed the crystal to 10.48 Å³ per atom.", "Band gap (HSEsol): 0.35 eV, indirect, from a point near k = (0.49, 0.49, 0) to Γ. The least direct gap is 0.40 eV, at a point near k = (0.49, 0.49, 0). Here k is in the reciprocal axes of the conventional cell. On this structure r²SCAN has no gap."]}, "run_times": {"this_calculation": ["r²SCAN single point, 21 runs: from 3 s (6 atoms, 300 k-points, light settings) to 2.2 min (12 atoms, 160 k-points, spin-polarised, light settings) on 4 vCPUs, summing to 12 min.", "r²SCAN relaxation (6 atoms, 588 k-points, 6 steps): 14 s on 4 vCPUs (AMD EPYC).", "r²SCAN relaxation, 2 runs (6 atoms, 5 steps): 11 s (1,408 k-points) and 23 s (588 k-points, spin-polarised) on 16 vCPUs.", "r²SCAN+U single point, 22 runs: from 2 s (6 atoms, 180 k-points, light settings) to 54 s (6 atoms, 144 k-points, spin-polarised) on 4 vCPUs, summing to 4.4 min.", "r²SCAN+U single point (24 atoms, 64 k-points, spin-polarised, light settings): 6 s on 16 vCPUs (AMD EPYC).", "r²SCAN+U search for the lowest filling of the orbitals, 2 runs (6 atoms, 54 k-points, spin-polarised, light settings): 3 to 73 s each on 4 vCPUs.", "HSEsol single point, 10 runs (6 atoms, 250 k-points): from 11 s to 7.2 min (spin-polarised) on 16 vCPUs, summing to 20 min.", "PBEsol+U single point, 23 runs (6 atoms, 54 k-points, spin-polarised): 2 to 25 s each on 4 vCPUs, summing to 2.1 min.", "PBEsol+U search for the lowest filling of the orbitals, 4 runs (6 atoms, 54 k-points, spin-polarised, light settings): 8 s to 2.0 min each on 4 vCPUs, summing to 2.6 min.", "HSEsol relaxation, 2 runs (6 atoms, 250 k-points, spin-polarised): 3.8 min (6 steps) and 6.9 min (4 steps) on 16 vCPUs (AMD EPYC).", "r²SCAN single point with band energies (6 atoms, 1,408 k-points, bands at 527 k-points, spin-polarised): 18 s on 16 vCPUs (AMD EPYC).", "HSEsol single point with band energies, 6 runs (6 atoms, 250 k-points, spin-polarised): from 55 s to 8.9 min (both of those: bands at 8 k-points) on 16 vCPUs, summing to 21 min.", "Together these used 16 vCPU-hours."]}}